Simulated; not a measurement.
{"material": "amorphous Dy₂Sr₂O₅ on GaN", "family": "amorphous insulators on GaN and silicon carbide", "design": {"channel": "GaN", "host": "Dy", "guest": "Sr", "share": 0.5, "nitrogen": 0}, "what": "one periodic stack of amorphous Dy₂Sr₂O₅ and GaN(0001), with two interfaces", "formula": "Dy22Ga120Sr22H18N120O64", "method": "Quenched from the melt with the learned potential PET-MAD, and partly relaxed in r²SCAN (our DFT code) with the channel's inner planes held. The barriers use this stack's line-up, HSE06 edges for the channel, and dielectric-dependent PBE0 edges for the vibrating glass. The channel is two mirrored halves, whose backs are capped with hydrogen and face each other across a gap.", "check_against_measurements": {"summary": "Barriers for holes were compared with 18 photoemission values from three groups, mostly of simple oxides on GaN. A change of insulator within one group's values was 0.63 eV off, against 1.03 eV for predicting no change, but among the metal oxides alone it was hardly better than predicting no change. Barriers for electrons failed the same check (1.6 eV off, no better than no change), and oxynitrides, the interface's own dipole and the other properties are unchecked.", "properties": {"barrier for holes": {"bar": "missed, with an error in a change of 0.63 eV, where 0.5 was allowed and predicting no change gives 1.03", "least_change_taken_as_resolved": "0.65 eV"}}, "failed": {"barrier for electrons": "an error in a change of 1.63 eV, against a bar of 0.50 and 1.60 for predicting no change"}}, "known_limit": "Against 12 measured cases on GaN and SiC, ten of this method's conduction edges were within about 0.8 eV, as often high as low. MgO's was about 3 eV too low, and that of an oxide of Al and Ti 1.5 eV too high. So a change in the barrier for electrons between insulators was no better than predicting none. Where our DFT code holds a lanthanide's 4f shell in the core, it uses pslibrary's PAW files with an added f projector. That projector was set by agreement with VASP, so a repeat in VASP isn't wholly independent.", "caveats": ["The learned potential treated Dy as Y. DFT has Dy with its 4f shell in the core, so the edges leave out any 4f levels.", "By our own rule, a cell is partly crystallised if its cations' strongest Bragg peak is over half a perfect crystal's. Glassy ones have 0.15 to 0.4 of it, and some lie between.", "The hybrid's gaps of these glasses can miss those of real films by about 2 eV either way. Silica's is 9.9 eV against a measured 8.9 (Afanas'ev and Stesmans, 2000), and MgO's barriers on GaN are 2.3 eV for holes and 0.1 for electrons, against a measured 1.2 and 2.8 (Supardan and colleagues, 2019)."], "quench_ps": 13.8, "partly_crystallised": false, "strongest_bragg_peak_of_the_cations": 0.394, "barriers_ev": {"electrons": 1.477, "holes": 0.263}, "r2scan_gap_at_one_k_point_ev": 1.392, "largest_force_left_ev_angstrom": 0.103, "structure_from_learned_potential": {"lattice_angstrom": [[9.567, 5.524, 0.0], [-9.567, 5.524, 0.0], [0.0, 0.0, 48.679]], "sites_fractional": [["Ga", 0.9971, 0.4964, 0.5779], ["Ga", 0.1691, 0.8356, 0.5681], ["Ga", 0.0007, 0.007, 0.5782], ["Ga", 0.1795, 0.3379, 0.5781], ["Ga", 0.3352, 0.676, 0.5786], ["Ga", 0.3275, 0.1571, 0.5783], ["Ga", 0.5008, 0.4999, 0.567], ["Ga", 0.6635, 0.8271, 0.5784], ["Ga", 0.5106, 0.0022, 0.5781], ["Ga", 0.6673, 0.3455, 0.5781], ["Ga", 0.844, 0.6719, 0.5782], ["Ga", 0.8347, 0.1688, 0.5702], ["N", 0.1637, 0.6639, 0.5632], ["N", 0.342, 0.9997, 0.5628], ["N", 0.1684, 0.1676, 0.5634], ["N", 0.3367, 0.5101, 0.5628], ["N", 0.5034, 0.8341, 0.5633], ["N", 0.4925, 0.3265, 0.5629], ["N", 0.6741, 0.6664, 0.5631], ["N", 0.8288, 0.997, 0.5637], ["N", 0.6704, 0.1775, 0.5638], ["N", 0.8362, 0.5041, 0.5632], ["N", 0.0038, 0.8422, 0.5628], ["N", 0.0079, 0.3338, 0.5639], ["Ga", 0.1664, 0.6641, 0.5225], ["Ga", 0.3367, 0.0022, 0.5224], ["Ga", 0.1669, 0.1667, 0.5237], ["Ga", 0.3312, 0.5013, 0.5223], ["Ga", 0.5004, 0.8332, 0.5236], ["Ga", 0.499, 0.3297, 0.5224], ["Ga", 0.6703, 0.6694, 0.5224], ["Ga", 0.8327, 0.9981, 0.5229], ["Ga", 0.6656, 0.168, 0.5229], ["Ga", 0.8337, 0.5006, 0.5236], ["Ga", 0.9984, 0.8344, 0.5224], ["Ga", 0.0026, 0.3348, 0.5229], ["N", 0.0, 0.5, 0.5099], ["N", 0.1667, 0.8333, 0.5099], ["N", 0.0, 0.0, 0.5099], ["N", 0.1667, 0.3333, 0.5099], ["N", 0.3333, 0.6667, 0.5099], ["N", 0.3333, 0.1667, 0.5099], ["N", 0.5, 0.5, 0.5099], ["N", 0.6667, 0.8333, 0.5099], ["N", 0.5, 0.0, 0.5099], ["N", 0.6667, 0.3333, 0.5099], ["N", 0.8333, 0.6667, 0.5099], ["N", 0.8333, 0.1667, 0.5099], ["Ga", 0.0, 0.5, 0.4697], ["Ga", 0.1667, 0.8333, 0.4697], ["Ga", 0.0, 0.0, 0.4697], ["Ga", 0.1667, 0.3333, 0.4697], ["Ga", 0.3333, 0.6667, 0.4697], ["Ga", 0.3333, 0.1667, 0.4697], ["Ga", 0.5, 0.5, 0.4697], ["Ga", 0.6667, 0.8333, 0.4697], ["Ga", 0.5, 0.0, 0.4697], ["Ga", 0.6667, 0.3333, 0.4697], ["Ga", 0.8333, 0.6667, 0.4697], ["Ga", 0.8333, 0.1667, 0.4697], ["N", 0.1667, 0.6667, 0.4565], ["N", 0.3333, 1.0, 0.4565], ["N", 0.1667, 0.1667, 0.4565], ["N", 0.3333, 0.5, 0.4565], ["N", 0.5, 0.8333, 0.4565], ["N", 0.5, 0.3333, 0.4565], ["N", 0.6667, 0.6667, 0.4565], ["N", 0.8333, 1.0, 0.4565], ["N", 0.6667, 0.1667, 0.4565], ["N", 0.8333, 0.5, 0.4565], ["N", 0.0, 0.8333, 0.4565], ["N", 1.0, 0.3333, 0.4565], ["Ga", 0.1667, 0.6667, 0.4163], ["Ga", 0.3333, 1.0, 0.4163], ["Ga", 0.1667, 0.1667, 0.4163], ["Ga", 0.3333, 0.5, 0.4163], ["Ga", 0.5, 0.8333, 0.4163], ["Ga", 0.5, 0.3333, 0.4163], ["Ga", 0.6667, 0.6667, 0.4163], ["Ga", 0.8333, 1.0, 0.4163], ["Ga", 0.6667, 0.1667, 0.4163], ["Ga", 0.8333, 0.5, 0.4163], ["Ga", 0.0, 0.8333, 0.4163], ["Ga", 1.0, 0.3333, 0.4163], ["N", 0.0, 0.5, 0.4032], ["N", 0.1667, 0.8333, 0.4032], ["N", 0.0, 0.0, 0.4032], ["N", 0.1667, 0.3333, 0.4032], ["N", 0.3333, 0.6667, 0.4032], ["N", 0.3333, 0.1667, 0.4032], ["N", 0.5, 0.5, 0.4032], ["N", 0.6667, 0.8333, 0.4032], ["N", 0.5, 0.0, 0.4032], ["N", 0.6667, 0.3333, 0.4032], ["N", 0.8333, 0.6667, 0.4032], ["N", 0.8333, 0.1667, 0.4032], ["Ga", 0.0, 0.5, 0.363], ["Ga", 0.1667, 0.8333, 0.363], ["Ga", 0.0, 0.0, 0.363], ["Ga", 0.1667, 0.3333, 0.363], ["Ga", 0.3333, 0.6667, 0.363], ["Ga", 0.3333, 0.1667, 0.363], ["Ga", 0.5, 0.5, 0.363], ["Ga", 0.6667, 0.8333, 0.363], ["Ga", 0.5, 0.0, 0.363], ["Ga", 0.6667, 0.3333, 0.363], ["Ga", 0.8333, 0.6667, 0.363], ["Ga", 0.8333, 0.1667, 0.363], ["N", 0.1667, 0.6667, 0.3498], ["N", 0.3333, 1.0, 0.3498], ["N", 0.1667, 0.1667, 0.3498], ["N", 0.3333, 0.5, 0.3498], ["N", 0.5, 0.8333, 0.3498], ["N", 0.5, 0.3333, 0.3498], ["N", 0.6667, 0.6667, 0.3498], ["N", 0.8333, 1.0, 0.3498], ["N", 0.6667, 0.1667, 0.3498], ["N", 0.8333, 0.5, 0.3498], ["N", 0.0, 0.8333, 0.3498], ["N", 1.0, 0.3333, 0.3498], ["H", 0.3333, 1.0, 0.3289], ["H", 0.1667, 0.1667, 0.3289], ["H", 0.3333, 0.5, 0.3289], ["H", 0.5, 0.8333, 0.3289], ["H", 0.6667, 0.6667, 0.3289], ["H", 0.6667, 0.1667, 0.3289], ["H", 0.8333, 0.5, 0.3289], ["H", 0.0, 0.8333, 0.3289], ["H", 1.0, 0.3333, 0.3289], ["Ga", 0.0099, 0.5142, 0.9958], ["Ga", 0.1686, 0.8507, 0.9985], ["Ga", 0.9943, 0.9959, 0.0001], ["Ga", 0.164, 0.3286, 0.9966], ["Ga", 0.3427, 0.6676, 0.996], ["Ga", 0.344, 0.1768, 0.0], ["Ga", 0.4994, 0.4985, 0.0096], ["Ga", 0.6669, 0.8361, 0.9987], ["Ga", 0.4947, 0.9925, 0.9975], ["Ga", 0.6818, 0.3349, 0.998], ["Ga", 0.8278, 0.6624, 0.9986], ["Ga", 0.8331, 0.167, 0.0098], ["N", 0.1774, 0.6789, 0.0102], ["N", 0.3401, 0.0086, 0.0133], ["N", 0.1675, 0.1657, 0.0121], ["N", 0.3277, 0.4943, 0.0128], ["N", 0.5006, 0.8322, 0.0127], ["N", 0.515, 0.3381, 0.0142], ["N", 0.666, 0.6694, 0.0137], ["N", 0.8312, 0.9988, 0.0151], ["N", 0.662, 0.1616, 0.0133], ["N", 0.841, 0.5035, 0.0123], ["N", 0.9923, 0.8289, 0.0132], ["N", 0.0024, 0.3392, 0.0116], ["Ga", 0.1688, 0.6694, 0.0514], ["Ga", 0.3341, 0.0004, 0.0529], ["Ga", 0.1668, 0.1666, 0.0524], ["Ga", 0.3298, 0.4999, 0.0537], ["Ga", 0.4997, 0.8331, 0.0524], ["Ga", 0.5018, 0.3311, 0.0544], ["Ga", 0.6699, 0.6699, 0.0542], ["Ga", 0.8331, 0.9973, 0.0548], ["Ga", 0.6625, 0.1655, 0.0539], ["Ga", 0.8349, 0.5007, 0.0524], ["Ga", 0.9995, 0.8323, 0.053], ["Ga", 0.0036, 0.3379, 0.0533], ["N", 0.0, 0.5, 0.0665], ["N", 0.1667, 0.8333, 0.0665], ["N", 0.0, 0.0, 0.0665], ["N", 0.1667, 0.3333, 0.0665], ["N", 0.3333, 0.6667, 0.0665], ["N", 0.3333, 0.1667, 0.0665], ["N", 0.5, 0.5, 0.0665], ["N", 0.6667, 0.8333, 0.0665], ["N", 0.5, 0.0, 0.0665], ["N", 0.6667, 0.3333, 0.0665], ["N", 0.8333, 0.6667, 0.0665], ["N", 0.8333, 0.1667, 0.0665], ["Ga", 0.0, 0.5, 0.1067], ["Ga", 0.1667, 0.8333, 0.1067], ["Ga", 0.0, 0.0, 0.1067], ["Ga", 0.1667, 0.3333, 0.1067], ["Ga", 0.3333, 0.6667, 0.1067], ["Ga", 0.3333, 0.1667, 0.1067], ["Ga", 0.5, 0.5, 0.1067], ["Ga", 0.6667, 0.8333, 0.1067], ["Ga", 0.5, 0.0, 0.1067], ["Ga", 0.6667, 0.3333, 0.1067], ["Ga", 0.8333, 0.6667, 0.1067], ["Ga", 0.8333, 0.1667, 0.1067], ["N", 0.1667, 0.6667, 0.1199], ["N", 0.3333, 1.0, 0.1199], ["N", 0.1667, 0.1667, 0.1199], ["N", 0.3333, 0.5, 0.1199], ["N", 0.5, 0.8333, 0.1199], ["N", 0.5, 0.3333, 0.1199], ["N", 0.6667, 0.6667, 0.1199], ["N", 0.8333, 1.0, 0.1199], ["N", 0.6667, 0.1667, 0.1199], ["N", 0.8333, 0.5, 0.1199], ["N", 0.0, 0.8333, 0.1199], ["N", 1.0, 0.3333, 0.1199], ["Ga", 0.1667, 0.6667, 0.1601], ["Ga", 0.3333, 1.0, 0.1601], ["Ga", 0.1667, 0.1667, 0.1601], ["Ga", 0.3333, 0.5, 0.1601], ["Ga", 0.5, 0.8333, 0.1601], ["Ga", 0.5, 0.3333, 0.1601], ["Ga", 0.6667, 0.6667, 0.1601], ["Ga", 0.8333, 1.0, 0.1601], ["Ga", 0.6667, 0.1667, 0.1601], ["Ga", 0.8333, 0.5, 0.1601], ["Ga", 0.0, 0.8333, 0.1601], ["Ga", 1.0, 0.3333, 0.1601], ["N", 0.0, 0.5, 0.1732], ["N", 0.1667, 0.8333, 0.1732], ["N", 0.0, 0.0, 0.1732], ["N", 0.1667, 0.3333, 0.1732], ["N", 0.3333, 0.6667, 0.1732], ["N", 0.3333, 0.1667, 0.1732], ["N", 0.5, 0.5, 0.1732], ["N", 0.6667, 0.8333, 0.1732], ["N", 0.5, 0.0, 0.1732], ["N", 0.6667, 0.3333, 0.1732], ["N", 0.8333, 0.6667, 0.1732], ["N", 0.8333, 0.1667, 0.1732], ["Ga", 0.0, 0.5, 0.2134], ["Ga", 0.1667, 0.8333, 0.2134], ["Ga", 0.0, 0.0, 0.2134], ["Ga", 0.1667, 0.3333, 0.2134], ["Ga", 0.3333, 0.6667, 0.2134], ["Ga", 0.3333, 0.1667, 0.2134], ["Ga", 0.5, 0.5, 0.2134], ["Ga", 0.6667, 0.8333, 0.2134], ["Ga", 0.5, 0.0, 0.2134], ["Ga", 0.6667, 0.3333, 0.2134], ["Ga", 0.8333, 0.6667, 0.2134], ["Ga", 0.8333, 0.1667, 0.2134], ["N", 0.1667, 0.6667, 0.2266], ["N", 0.3333, 1.0, 0.2266], ["N", 0.1667, 0.1667, 0.2266], ["N", 0.3333, 0.5, 0.2266], ["N", 0.5, 0.8333, 0.2266], ["N", 0.5, 0.3333, 0.2266], ["N", 0.6667, 0.6667, 0.2266], ["N", 0.8333, 1.0, 0.2266], ["N", 0.6667, 0.1667, 0.2266], ["N", 0.8333, 0.5, 0.2266], ["N", 0.0, 0.8333, 0.2266], ["N", 1.0, 0.3333, 0.2266], ["H", 0.3333, 1.0, 0.2475], ["H", 0.1667, 0.1667, 0.2475], ["H", 0.3333, 0.5, 0.2475], ["H", 0.5, 0.8333, 0.2475], ["H", 0.6667, 0.6667, 0.2475], ["H", 0.6667, 0.1667, 0.2475], ["H", 0.8333, 0.5, 0.2475], ["H", 0.0, 0.8333, 0.2475], ["H", 1.0, 0.3333, 0.2475], ["Sr", 0.7821, 0.9671, 0.7546], ["Sr", 0.5123, 0.5027, 0.9418], ["O", 0.8398, 0.3686, 0.8422], ["Sr", 0.8481, 0.1777, 0.6792], ["O", 0.52, 0.6571, 0.847], ["O", 0.4059, 0.9321, 0.6675], ["O", 0.1959, 0.2047, 0.7234], ["O", 0.1411, 0.3098, 0.9589], ["O", 0.431, 0.6197, 0.668], ["O", 0.8313, 0.5041, 0.7208], ["Sr", 0.0698, 0.3072, 0.7457], ["Dy", 0.1753, 0.1721, 0.6412], ["O", 0.0317, 0.2311, 0.8591], ["O", 0.5389, 0.7985, 0.7316], ["Sr", 0.6682, 0.2476, 0.8781], ["O", 0.3423, 0.4036, 0.8984], ["Dy", 0.7193, 0.4391, 0.8185], ["Dy", 0.5096, 0.836, 0.6431], ["O", 0.2978, 0.0981, 0.6141], ["O", 0.527, 0.324, 0.849], ["O", 0.9762, 0.4696, 0.6143], ["O", 0.3226, 0.7034, 0.6151], ["Dy", 0.637, 0.0617, 0.8091], ["O", 0.983, 0.0226, 0.6149], ["Sr", 0.1889, 0.8498, 0.6422], ["Sr", 0.5116, 0.1699, 0.6427], ["O", 0.274, 0.0823, 0.9113], ["O", 0.6383, 0.4142, 0.9102], ["O", 0.2523, 0.1258, 0.7883], ["Dy", 0.2964, 0.3994, 0.695], ["O", 0.8813, 0.522, 0.7844], ["O", 0.5898, 0.2368, 0.7945], ["Dy", 0.6242, 0.7219, 0.6985], ["O", 0.729, 0.3241, 0.6673], ["O", 0.6932, 0.0511, 0.9112], ["Sr", 0.0472, 0.4679, 0.8031], ["O", 0.6026, 0.8556, 0.7926], ["O", 0.6413, 0.7131, 0.9104], ["Dy", 0.6972, 0.7502, 0.8202], ["O", 0.8574, 0.9161, 0.8464], ["Dy", 0.0194, 0.4209, 0.8667], ["O", 0.0662, 0.9589, 0.6659], ["Sr", 0.9802, 0.7984, 0.8633], ["O", 0.7845, 0.6362, 0.9615], ["Sr", 0.0273, 0.0906, 0.8143], ["Sr", 0.4132, 0.2936, 0.7566], ["Dy", 0.8468, 0.511, 0.9324], ["O", 0.7569, 0.6161, 0.8447], ["O", 0.5124, 0.5004, 0.7181], ["Sr", 0.8767, 0.198, 0.9428], ["O", 0.3425, 0.7512, 0.9048], ["O", 0.3923, 0.3087, 0.665], ["Dy", 0.8415, 0.5148, 0.6415], ["O", 0.5975, 0.5806, 0.7834], ["O", 0.1656, 0.9333, 0.9657], ["Dy", 0.5332, 0.8414, 0.931], ["O", 0.8933, 0.7065, 0.6146], ["O", 0.9586, 0.0094, 0.9639], ["O", 0.6482, 0.7784, 0.6147], ["O", 0.7103, 0.9057, 0.6675], ["Dy", 0.0522, 0.6128, 0.7091], ["Dy", 0.1668, 0.1206, 0.9462], ["Dy", 0.4602, 0.6583, 0.7686], ["O", 0.1557, 0.8426, 0.7276], ["Sr", 0.3889, 0.7764, 0.8537], ["O", 0.3932, 0.9531, 0.8149], ["O", 0.6582, 0.0461, 0.8514], ["O", 0.9939, 0.0543, 0.9078], ["Sr", 0.1658, 0.5046, 0.645], ["O", 0.3847, 0.6442, 0.9604], ["Dy", 0.1971, 0.1849, 0.882], ["O", 0.9541, 0.7268, 0.9114], ["Dy", 0.3813, 0.1381, 0.8232], ["O", 0.1016, 0.2787, 0.6675], ["Dy", 0.8432, 0.8415, 0.6428], ["O", 0.1839, 0.0532, 0.8474], ["O", 0.8684, 0.1819, 0.7873], ["Dy", 0.0695, 0.9747, 0.7105], ["O", 0.7183, 0.6152, 0.665], ["Sr", 0.2053, 0.5128, 0.9287], ["O", 0.0307, 0.5387, 0.9585], ["O", 0.4751, 0.9688, 0.96], ["Dy", 0.8276, 0.0416, 0.876], ["Dy", 0.5591, 0.5268, 0.8751], ["O", 0.6818, 0.8438, 0.9618], ["O", 0.3798, 0.251, 0.9646], ["Dy", 0.8403, 0.8252, 0.9347], ["Sr", 0.1534, 0.8814, 0.7826], ["O", 0.7216, 0.3185, 0.9619], ["O", 0.2432, 0.5052, 0.7737], ["O", 0.8351, 0.1662, 0.726], ["O", 0.6468, 0.3892, 0.6133], ["Sr", 0.5086, 0.5089, 0.6341], ["O", 0.8479, 0.8435, 0.7192], ["O", 0.9254, 0.8701, 0.7857], ["O", 0.5368, 0.217, 0.7249], ["O", 0.2413, 0.3607, 0.6134], ["Sr", 0.2008, 0.8367, 0.9257], ["Sr", 0.7541, 0.2966, 0.7536], ["Sr", 0.4386, 0.9602, 0.7157], ["O", 0.1459, 0.606, 0.8438], ["O", 0.0456, 0.6326, 0.6657], ["O", 0.5533, 0.0128, 0.614], ["Sr", 0.8102, 0.6595, 0.7563], ["Dy", 0.6318, 0.4006, 0.6978], ["O", 0.9237, 0.3848, 0.9066], ["Sr", 0.5054, 0.1746, 0.9364], ["O", 0.1499, 0.4865, 0.7093]]}, "structure_after_r2scan": {"lattice_angstrom": [[9.567, 5.524, 0.0], [-9.567, 5.524, 0.0], [0.0, 0.0, 48.679]], "sites_fractional": [["Ga", 0.9941, 0.4935, 0.5784], ["Ga", 0.1676, 0.8341, 0.569], ["Ga", 0.9977, 0.0041, 0.5785], ["Ga", 0.1769, 0.335, 0.5784], ["Ga", 0.3321, 0.6739, 0.5789], ["Ga", 0.3247, 0.154, 0.5786], ["Ga", 0.4993, 0.4984, 0.5678], ["Ga", 0.6609, 0.8244, 0.5787], ["Ga", 0.509, 0.9998, 0.5785], ["Ga", 0.665, 0.3427, 0.5783], ["Ga", 0.8416, 0.6692, 0.5785], ["Ga", 0.8327, 0.1666, 0.5715], ["N", 0.161, 0.6619, 0.5633], ["N", 0.3405, 0.9977, 0.5629], ["N", 0.1658, 0.1648, 0.5635], ["N", 0.335, 0.508, 0.5631], ["N", 0.5011, 0.8317, 0.5634], ["N", 0.4904, 0.3249, 0.563], ["N", 0.6724, 0.6645, 0.5631], ["N", 0.8263, 0.9951, 0.5638], ["N", 0.6689, 0.1753, 0.5638], ["N", 0.834, 0.5018, 0.5633], ["N", 0.0018, 0.8397, 0.5631], ["N", 0.0056, 0.3314, 0.5641], ["Ga", 0.1659, 0.664, 0.5229], ["Ga", 0.3365, 0.0017, 0.5227], ["Ga", 0.1666, 0.1664, 0.5239], ["Ga", 0.3311, 0.5013, 0.5228], ["Ga", 0.5001, 0.833, 0.5239], ["Ga", 0.4987, 0.3296, 0.5227], ["Ga", 0.6699, 0.6689, 0.5227], ["Ga", 0.8323, 0.9981, 0.5233], ["Ga", 0.6658, 0.1679, 0.5233], ["Ga", 0.8335, 0.5004, 0.5238], ["Ga", 0.9984, 0.8343, 0.5228], ["Ga", 0.002, 0.3342, 0.5234], ["N", 0.0, 0.5, 0.5099], ["N", 0.1667, 0.8333, 0.5099], ["N", 0.0, 0.0, 0.5099], ["N", 0.1667, 0.3333, 0.5099], ["N", 0.3333, 0.6667, 0.5099], ["N", 0.3333, 0.1667, 0.5099], ["N", 0.5, 0.5, 0.5099], ["N", 0.6667, 0.8333, 0.5099], ["N", 0.5, 0.0, 0.5099], ["N", 0.6667, 0.3333, 0.5099], ["N", 0.8333, 0.6667, 0.5099], ["N", 0.8333, 0.1667, 0.5099], ["Ga", 0.0, 0.5, 0.4697], ["Ga", 0.1667, 0.8333, 0.4697], ["Ga", 0.0, 0.0, 0.4697], ["Ga", 0.1667, 0.3333, 0.4697], ["Ga", 0.3333, 0.6667, 0.4697], ["Ga", 0.3333, 0.1667, 0.4697], ["Ga", 0.5, 0.5, 0.4697], ["Ga", 0.6667, 0.8333, 0.4697], ["Ga", 0.5, 0.0, 0.4697], ["Ga", 0.6667, 0.3333, 0.4697], ["Ga", 0.8333, 0.6667, 0.4697], ["Ga", 0.8333, 0.1667, 0.4697], ["N", 0.1667, 0.6667, 0.4565], ["N", 0.3333, 1.0, 0.4565], ["N", 0.1667, 0.1667, 0.4565], ["N", 0.3333, 0.5, 0.4565], ["N", 0.5, 0.8333, 0.4565], ["N", 0.5, 0.3333, 0.4565], ["N", 0.6667, 0.6667, 0.4565], ["N", 0.8333, 1.0, 0.4565], ["N", 0.6667, 0.1667, 0.4565], ["N", 0.8333, 0.5, 0.4565], ["N", 0.0, 0.8333, 0.4565], ["N", 1.0, 0.3333, 0.4565], ["Ga", 0.1667, 0.6667, 0.4163], ["Ga", 0.3333, 1.0, 0.4163], ["Ga", 0.1667, 0.1667, 0.4163], ["Ga", 0.3333, 0.5, 0.4163], ["Ga", 0.5, 0.8333, 0.4163], ["Ga", 0.5, 0.3333, 0.4163], ["Ga", 0.6667, 0.6667, 0.4163], ["Ga", 0.8333, 1.0, 0.4163], ["Ga", 0.6667, 0.1667, 0.4163], ["Ga", 0.8333, 0.5, 0.4163], ["Ga", 0.0, 0.8333, 0.4163], ["Ga", 1.0, 0.3333, 0.4163], ["N", 0.0, 0.5, 0.4032], ["N", 0.1667, 0.8333, 0.4032], ["N", 0.0, 0.0, 0.4032], ["N", 0.1667, 0.3333, 0.4032], ["N", 0.3333, 0.6667, 0.4032], ["N", 0.3333, 0.1667, 0.4032], ["N", 0.5, 0.5, 0.4032], ["N", 0.6667, 0.8333, 0.4032], ["N", 0.5, 0.0, 0.4032], ["N", 0.6667, 0.3333, 0.4032], ["N", 0.8333, 0.6667, 0.4032], ["N", 0.8333, 0.1667, 0.4032], ["Ga", 0.0, 0.5, 0.363], ["Ga", 0.1667, 0.8333, 0.363], ["Ga", 0.0, 0.0, 0.363], ["Ga", 0.1667, 0.3333, 0.363], ["Ga", 0.3333, 0.6667, 0.363], ["Ga", 0.3333, 0.1667, 0.363], ["Ga", 0.5, 0.5, 0.363], ["Ga", 0.6667, 0.8333, 0.363], ["Ga", 0.5, 0.0, 0.363], ["Ga", 0.6667, 0.3333, 0.363], ["Ga", 0.8333, 0.6667, 0.363], ["Ga", 0.8333, 0.1667, 0.363], ["N", 0.1667, 0.6667, 0.3498], ["N", 0.3333, 1.0, 0.3498], ["N", 0.1667, 0.1667, 0.3498], ["N", 0.3333, 0.5, 0.3498], ["N", 0.5, 0.8333, 0.3498], ["N", 0.5, 0.3333, 0.3498], ["N", 0.6667, 0.6667, 0.3498], ["N", 0.8333, 1.0, 0.3498], ["N", 0.6667, 0.1667, 0.3498], ["N", 0.8333, 0.5, 0.3498], ["N", 0.0, 0.8333, 0.3498], ["N", 1.0, 0.3333, 0.3498], ["H", 0.3333, 1.0, 0.3289], ["H", 0.1667, 0.1667, 0.3289], ["H", 0.3333, 0.5, 0.3289], ["H", 0.5, 0.8333, 0.3289], ["H", 0.6667, 0.6667, 0.3289], ["H", 0.6667, 0.1667, 0.3289], ["H", 0.8333, 0.5, 0.3289], ["H", 0.0, 0.8333, 0.3289], ["H", 1.0, 0.3333, 0.3289], ["Ga", 0.0073, 0.5159, 0.996], ["Ga", 0.1699, 0.8494, 0.9984], ["Ga", 0.9929, 0.9926, 0.0005], ["Ga", 0.1611, 0.3266, 0.9971], ["Ga", 0.341, 0.6659, 0.9964], ["Ga", 0.3411, 0.1743, 0.0003], ["Ga", 0.4998, 0.4999, 0.0085], ["Ga", 0.6667, 0.8389, 0.9981], ["Ga", 0.4939, 0.9908, 0.998], ["Ga", 0.6774, 0.3341, 0.9983], ["Ga", 0.8261, 0.6614, 0.9982], ["Ga", 0.8335, 0.1694, 0.0093], ["N", 0.177, 0.6782, 0.0106], ["N", 0.34, 0.0082, 0.0137], ["N", 0.1652, 0.1637, 0.0124], ["N", 0.3269, 0.4928, 0.0129], ["N", 0.4999, 0.8303, 0.013], ["N", 0.5122, 0.3382, 0.0142], ["N", 0.6658, 0.6716, 0.0133], ["N", 0.8319, 0.0009, 0.0148], ["N", 0.6616, 0.1614, 0.0134], ["N", 0.8379, 0.5024, 0.0125], ["N", 0.9926, 0.8265, 0.0131], ["N", 0.0021, 0.3415, 0.0119], ["Ga", 0.1689, 0.6694, 0.0513], ["Ga", 0.334, 0.0004, 0.053], ["Ga", 0.1664, 0.1663, 0.0525], ["Ga", 0.33, 0.4997, 0.0534], ["Ga", 0.4996, 0.8328, 0.0524], ["Ga", 0.5016, 0.3317, 0.0541], ["Ga", 0.6695, 0.67, 0.0536], ["Ga", 0.833, 0.9977, 0.0544], ["Ga", 0.6624, 0.1653, 0.0537], ["Ga", 0.8346, 0.5008, 0.0523], ["Ga", 0.9993, 0.8316, 0.0528], ["Ga", 0.0034, 0.3381, 0.0532], ["N", 0.0, 0.5, 0.0665], ["N", 0.1667, 0.8333, 0.0665], ["N", 0.0, 0.0, 0.0665], ["N", 0.1667, 0.3333, 0.0665], ["N", 0.3333, 0.6667, 0.0665], ["N", 0.3333, 0.1667, 0.0665], ["N", 0.5, 0.5, 0.0665], ["N", 0.6667, 0.8333, 0.0665], ["N", 0.5, 0.0, 0.0665], ["N", 0.6667, 0.3333, 0.0665], ["N", 0.8333, 0.6667, 0.0665], ["N", 0.8333, 0.1667, 0.0665], ["Ga", 0.0, 0.5, 0.1067], ["Ga", 0.1667, 0.8333, 0.1067], ["Ga", 0.0, 0.0, 0.1067], ["Ga", 0.1667, 0.3333, 0.1067], ["Ga", 0.3333, 0.6667, 0.1067], ["Ga", 0.3333, 0.1667, 0.1067], ["Ga", 0.5, 0.5, 0.1067], ["Ga", 0.6667, 0.8333, 0.1067], ["Ga", 0.5, 0.0, 0.1067], ["Ga", 0.6667, 0.3333, 0.1067], ["Ga", 0.8333, 0.6667, 0.1067], ["Ga", 0.8333, 0.1667, 0.1067], ["N", 0.1667, 0.6667, 0.1199], ["N", 0.3333, 1.0, 0.1199], ["N", 0.1667, 0.1667, 0.1199], ["N", 0.3333, 0.5, 0.1199], ["N", 0.5, 0.8333, 0.1199], ["N", 0.5, 0.3333, 0.1199], ["N", 0.6667, 0.6667, 0.1199], ["N", 0.8333, 1.0, 0.1199], ["N", 0.6667, 0.1667, 0.1199], ["N", 0.8333, 0.5, 0.1199], ["N", 0.0, 0.8333, 0.1199], ["N", 1.0, 0.3333, 0.1199], ["Ga", 0.1667, 0.6667, 0.1601], ["Ga", 0.3333, 1.0, 0.1601], ["Ga", 0.1667, 0.1667, 0.1601], ["Ga", 0.3333, 0.5, 0.1601], ["Ga", 0.5, 0.8333, 0.1601], ["Ga", 0.5, 0.3333, 0.1601], ["Ga", 0.6667, 0.6667, 0.1601], ["Ga", 0.8333, 1.0, 0.1601], ["Ga", 0.6667, 0.1667, 0.1601], ["Ga", 0.8333, 0.5, 0.1601], ["Ga", 0.0, 0.8333, 0.1601], ["Ga", 1.0, 0.3333, 0.1601], ["N", 0.0, 0.5, 0.1732], ["N", 0.1667, 0.8333, 0.1732], ["N", 0.0, 0.0, 0.1732], ["N", 0.1667, 0.3333, 0.1732], ["N", 0.3333, 0.6667, 0.1732], ["N", 0.3333, 0.1667, 0.1732], ["N", 0.5, 0.5, 0.1732], ["N", 0.6667, 0.8333, 0.1732], ["N", 0.5, 0.0, 0.1732], ["N", 0.6667, 0.3333, 0.1732], ["N", 0.8333, 0.6667, 0.1732], ["N", 0.8333, 0.1667, 0.1732], ["Ga", 0.0, 0.5, 0.2134], ["Ga", 0.1667, 0.8333, 0.2134], ["Ga", 0.0, 0.0, 0.2134], ["Ga", 0.1667, 0.3333, 0.2134], ["Ga", 0.3333, 0.6667, 0.2134], ["Ga", 0.3333, 0.1667, 0.2134], ["Ga", 0.5, 0.5, 0.2134], ["Ga", 0.6667, 0.8333, 0.2134], ["Ga", 0.5, 0.0, 0.2134], ["Ga", 0.6667, 0.3333, 0.2134], ["Ga", 0.8333, 0.6667, 0.2134], ["Ga", 0.8333, 0.1667, 0.2134], ["N", 0.1667, 0.6667, 0.2266], ["N", 0.3333, 1.0, 0.2266], ["N", 0.1667, 0.1667, 0.2266], ["N", 0.3333, 0.5, 0.2266], ["N", 0.5, 0.8333, 0.2266], ["N", 0.5, 0.3333, 0.2266], ["N", 0.6667, 0.6667, 0.2266], ["N", 0.8333, 1.0, 0.2266], ["N", 0.6667, 0.1667, 0.2266], ["N", 0.8333, 0.5, 0.2266], ["N", 0.0, 0.8333, 0.2266], ["N", 1.0, 0.3333, 0.2266], ["H", 0.3333, 1.0, 0.2475], ["H", 0.1667, 0.1667, 0.2475], ["H", 0.3333, 0.5, 0.2475], ["H", 0.5, 0.8333, 0.2475], ["H", 0.6667, 0.6667, 0.2475], ["H", 0.6667, 0.1667, 0.2475], ["H", 0.8333, 0.5, 0.2475], ["H", 0.0, 0.8333, 0.2475], ["H", 1.0, 0.3333, 0.2475], ["Sr", 0.7659, 0.9537, 0.7547], ["Sr", 0.4895, 0.4838, 0.9398], ["O", 0.8101, 0.3518, 0.8441], ["Sr", 0.8408, 0.1709, 0.6795], ["O", 0.4919, 0.6356, 0.848], ["O", 0.4, 0.9258, 0.667], ["O", 0.1858, 0.1948, 0.7231], ["O", 0.1297, 0.2993, 0.9598], ["O", 0.4245, 0.6145, 0.6676], ["O", 0.8243, 0.4936, 0.7217], ["Sr", 0.0616, 0.2982, 0.7456], ["Dy", 0.1678, 0.165, 0.6415], ["O", 0.9983, 0.2093, 0.8596], ["O", 0.5277, 0.7895, 0.7306], ["Sr", 0.6317, 0.2204, 0.8773], ["O", 0.3193, 0.3816, 0.8985], ["Dy", 0.6944, 0.4191, 0.8184], ["Dy", 0.5044, 0.8298, 0.6433], ["O", 0.292, 0.0913, 0.614], ["O", 0.4995, 0.3066, 0.8491], ["O", 0.9689, 0.4613, 0.6146], ["O", 0.315, 0.7006, 0.6152], ["Dy", 0.6034, 0.0372, 0.8082], ["O", 0.9758, 0.0174, 0.6151], ["Sr", 0.1795, 0.8408, 0.6428], ["Sr", 0.5053, 0.1634, 0.6431], ["O", 0.2516, 0.0683, 0.9108], ["O", 0.6219, 0.4002, 0.9096], ["O", 0.2307, 0.1167, 0.7883], ["Dy", 0.2879, 0.3877, 0.6953], ["O", 0.858, 0.5021, 0.7856], ["O", 0.5622, 0.2182, 0.7946], ["Dy", 0.6161, 0.7145, 0.6984], ["O", 0.7212, 0.318, 0.6677], ["O", 0.6666, 0.0393, 0.9097], ["Sr", 0.0313, 0.4587, 0.8042], ["O", 0.5736, 0.8326, 0.7921], ["O", 0.6202, 0.7036, 0.912], ["Dy", 0.6639, 0.7268, 0.8205], ["O", 0.8288, 0.8933, 0.8459], ["Dy", 0.9893, 0.4001, 0.8677], ["O", 0.0554, 0.9512, 0.6659], ["Sr", 0.9533, 0.7739, 0.8616], ["O", 0.7743, 0.6309, 0.9616], ["Sr", 0.9998, 0.0701, 0.814], ["Sr", 0.4036, 0.2816, 0.7573], ["Dy", 0.8307, 0.4974, 0.9323], ["O", 0.7267, 0.5944, 0.8444], ["O", 0.504, 0.4932, 0.7183], ["Sr", 0.8595, 0.1576, 0.941], ["O", 0.3228, 0.7398, 0.906], ["O", 0.3804, 0.298, 0.665], ["Dy", 0.8341, 0.5079, 0.642], ["O", 0.5775, 0.5642, 0.7834], ["O", 0.1762, 0.9356, 0.9659], ["Dy", 0.5173, 0.8298, 0.9309], ["O", 0.8882, 0.7007, 0.6149], ["O", 0.956, 0.9896, 0.9642], ["O", 0.6421, 0.772, 0.6147], ["O", 0.7027, 0.8977, 0.6675], ["Dy", 0.0437, 0.6039, 0.7093], ["Dy", 0.1614, 0.1138, 0.9466], ["Dy", 0.4438, 0.6429, 0.7666], ["O", 0.1449, 0.8325, 0.7266], ["Sr", 0.3639, 0.7578, 0.8548], ["O", 0.3625, 0.936, 0.8145], ["O", 0.6265, 0.0227, 0.8504], ["O", 0.9636, 0.0422, 0.9084], ["Sr", 0.1606, 0.4986, 0.6459], ["O", 0.3782, 0.6369, 0.9609], ["Dy", 0.1653, 0.1657, 0.8822], ["O", 0.9324, 0.7125, 0.9106], ["Dy", 0.3538, 0.1223, 0.8232], ["O", 0.0942, 0.271, 0.6676], ["Dy", 0.8361, 0.8347, 0.6433], ["O", 0.1572, 0.0381, 0.8476], ["O", 0.8335, 0.1572, 0.7883], ["Dy", 0.0572, 0.9643, 0.7105], ["O", 0.7133, 0.6091, 0.665], ["Sr", 0.1844, 0.5027, 0.9296], ["O", 0.0252, 0.5517, 0.9592], ["O", 0.4729, 0.9629, 0.9611], ["Dy", 0.7982, 0.0215, 0.8744], ["Dy", 0.5329, 0.4992, 0.8739], ["O", 0.6839, 0.8649, 0.9614], ["O", 0.3728, 0.2455, 0.9649], ["Dy", 0.8243, 0.8131, 0.9337], ["Sr", 0.1384, 0.8734, 0.781], ["O", 0.7067, 0.3152, 0.9621], ["O", 0.2253, 0.4994, 0.774], ["O", 0.8301, 0.1583, 0.7264], ["O", 0.6416, 0.3829, 0.6135], ["Sr", 0.5021, 0.501, 0.6351], ["O", 0.8365, 0.8325, 0.719], ["O", 0.9096, 0.858, 0.7845], ["O", 0.5292, 0.2091, 0.725], ["O", 0.2358, 0.355, 0.6137], ["Sr", 0.1761, 0.8205, 0.9253], ["Sr", 0.7413, 0.2815, 0.7547], ["Sr", 0.4263, 0.9494, 0.7153], ["O", 0.1188, 0.5892, 0.8462], ["O", 0.0365, 0.6227, 0.666], ["O", 0.5543, 0.0106, 0.6142], ["Sr", 0.7933, 0.6451, 0.757], ["Dy", 0.6276, 0.3938, 0.6988], ["O", 0.92, 0.3773, 0.9093], ["Sr", 0.4924, 0.1598, 0.9369], ["O", 0.1428, 0.4782, 0.7093]]}, "definitions": "The barrier for holes is the channel's valence edge less the insulator's, and that for electrons is the insulator's conduction edge less the channel's. By our own rule, the glass's valence edge passes over one filled level for every 20 anions, which in oxides usually puts it 0.2 to 0.7 eV under the highest, and with nitrogen can put it further. Its conduction edge passes over up to as many empty levels that are spread over fewer than ten atoms.", "run_times": ["r²SCAN and HSE06 on the channel's crystal in our DFT code (4 atoms): 11 s on 16 vCPUs (Intel Xeon).", "melt, quench and vibrations of the glass with PET-MAD, 6 runs (99 atoms): 1,717 to 1,892 s each on 4 vCPUs (AMD EPYC).", "r²SCAN relaxation of the glass in our DFT code, 6 runs (99 atoms): 137 to 1,111 s each on 16 vCPUs (AMD EPYC, Intel Xeon).", "levels of the glass in our DFT code, once with HSE06 and twice with dielectric-dependent PBE0, 6 runs (99 atoms): 268 to 713 s each on 16 vCPUs (AMD EPYC, Intel Xeon).", "melt and quench of the insulator on the channel with PET-MAD, 10 runs (276 atoms): 581 to 1,395 s each on 16 vCPUs (AMD EPYC, Intel Xeon).", "r²SCAN relaxation of the stack in our DFT code, 10 runs (366 atoms): 501 to 1,278 s each on 16 vCPUs (AMD EPYC, Intel Xeon)."]}